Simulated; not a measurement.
{"formula": "BaAg2GeTeSe3", "space_group": "P1", "property": "piezoelectric response", "method": {"name": "r²SCAN+rVV10, from the Berry phases and stresses of strained cells, the Born charges and the vibrations at Γ, at 0 K, with the response to a field in r²SCAN", "program": "dft", "known_error": "In our tests of r²SCAN on three crystals like wurtzite, d₃₃ was 2 to 20% from the measured one, and a soft crystal's coefficients, or those whose electrons' and atoms' parts largely cancel, can be much further off."}, "notes": ["The coefficients are the independent ones of one domain, in Voigt's notation, with x along a and y in the plane of a and b. e is for a held strain, and d for a free crystal. Both change sign in the inverted crystal.", "The values leave out spin–orbit coupling.", "The remaining notes are on the crystal's structure and ground state.", "r²SCAN+rVV10 puts Cu's and Ag's filled d levels too high, so such a compound's gap is typically 0.6 to 1.1 eV too narrow, and can close."], "caution": "Some of these results are doubtful; see the notes after them.", "structure": {"cell": {"a": 6.522, "b": 6.582, "c": 6.675, "alpha": 112.35, "beta": 114.11, "gamma": 100.65}, "sites": [["Ag", "1a", 0, 0, 0], ["Ag", "1a", 0.379, 0.3477, 0.0063], ["Ba", "1a", 0.2007, 0.6664, 0.531], ["Ge", "1a", 0.6655, 0.1412, 0.4871], ["Te", "1a", 0.0247, 0.5168, 0.9044], ["Se", "1a", 0.3093, 0.1692, 0.486], ["Se", "1a", 0.6575, 0.1313, 0.1251], ["Se", "1a", 0.7137, 0.8003, 0.5051]], "relaxed_in": "r²SCAN+rVV10", "starting_structure": "a calculated one from the Open Quantum Materials Database"}, "values": {"largest_longitudinal_e_C_per_m2": null, "largest_longitudinal_d_pC_per_N": null, "largest_shear_d_pC_per_N": null, "size_of_hydrostatic_d_pC_per_N": null, "largest_longitudinal_g_mV_m_per_N": null, "largest_thickness_coupling_k2_percent": null, "largest_shear_thickness_coupling_k2_percent": null, "largest_clamped_film_e31f_C_per_m2": null, "largest_harvesting_figure_GPa": null, "e_C_per_m2": null, "d_pC_per_N": null}, "ground_state": {"method": "r²SCAN+rVV10", "program": "dft", "energy_above_hull_meV_per_atom": 25, "magnetic_order": "none"}, "notes_on_the_results": {"notes": ["The numbers that follow are only as calculated, and are too unsure to count as results. In r²SCAN+rVV10 the least direct gap is only 0.17 eV, under our limit of 0.3 eV, below which the response to a field may not be converged.", "Piezoelectric stress coefficients, with x along a and y in the plane of a and b: e₁₁ = −0.28, e₁₂ = −0.06, e₁₃ = −0.15, e₁₄ = 0.02, e₁₅ = −0.02, e₁₆ = 0.04, e₂₁ = −0.01, e₂₂ = −0.27, e₂₃ = −0.06, e₂₄ = 0.06, e₂₅ = 0.03, e₂₆ = 0.13, e₃₁ = 0.19, e₃₂ = 0.01, e₃₃ = 0.07, e₃₄ = −0.01, e₃₅ = 0.06 and e₃₆ = 0.17 C/m².", "Elastic constants, with the atoms free and no field: C₁₁ = 50.6, C₁₂ = 28.5, C₁₃ = 24.5, C₂₂ = 51.7, C₂₃ = 29.2, C₃₃ = 72.9, C₄₄ = 16.1, C₅₅ = 13.9 and C₆₆ = 16.7 GPa, among others.", "The longitudinal e is largest in size along (x, y, z) = (−0.14, 0.98, −0.11), at −0.29 C/m². Of that, +0.25 comes from the electrons with the atoms held, and −0.54 from the atoms' shifts.", "A plate's most nearly longitudinal thickness vibration has a coupling k² of up to 1.7%, with the plate's normal along (x, y, z) = (−0.96, −0.10, 0.27). Along it, the static permittivity with the cell held is 12.8, and the stiffness against stretching is 42 GPa. A shear thickness vibration's k² is up to 2.5%, with the normal along (x, y, z) = (0.27, 0.74, 0.61). Its motion is along (x, y, z) = (0.96, −0.10, −0.26), with an e of 0.20 C/m² in size and a stiffness at zero field of 10.8 GPa. The static permittivity along that normal is 15.5.", "In a film that its substrate holds in the plane, the transverse coefficient e₃₁,f, which is the charge on its faces for a stretch in the plane, is up to 0.39 C/m² in size, with the film's normal along (x, y, z) = (0.54, 0.60, 0.59). With that normal, e₃₁,f is −0.39 C/m² for a stretch along (x, y, z) = (−0.66, 0.74, −0.15), against −0.11 for one across that. Of the −0.39, +0.21 comes from the electrons with the atoms held, and −0.60 from the atoms' shifts. The harvesting figure e₃₁,f²/ε is up to 1.3 GPa, with the normal along (x, y, z) = (0.62, 0.64, 0.46), where the film's relative permittivity is 13.2.", "In size, the largest longitudinal d is 8.7 pC/N, along (x, y, z) = (−0.29, 0.93, 0.20). The largest voltage coefficient g of a plate with electrodes on its faces, which is d over the free crystal's permittivity, both along its normal, is 66.9 mV m/N, along (x, y, z) = (−0.99, 0.00, 0.16). The largest shear coefficient of any cut is 19.3 pC/N in size, with the field along (x, y, z) = (0.17, 0.75, 0.64), and the shear in a plane that contains the field. The hydrostatic coefficient, which is the polarisation that an equal pressure on all sides gives, is 6.3 pC/N in size."]}, "run_times": {"this_property": ["r²SCAN+rVV10 finite-difference Γ-point phonons with their ground state (8 atoms, 180 k-points): 5.8 min on 16 vCPUs (Intel Xeon).", "r²SCAN DFPT permittivity and Born charges with their ground state (8 atoms, 180 k-points, further k-points of its own for the field's response): 4.5 min on 16 vCPUs (Intel Xeon).", "r²SCAN+rVV10 single point with Berry-phase polarisation, 13 runs (8 atoms, 7×7×7 k-mesh): 26 to 64 s each on 16 vCPUs, summing to 9.9 min.", "Together these used 5.4 vCPU-hours."]}}